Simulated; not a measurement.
{"formula": "CsLaMnS3", "space_group": "Cmcm", "property": "magnetocrystalline anisotropy and orbital moments", "method": {"name": "r²SCAN with spin–orbit coupling, in the projected form, by second variation", "program": "dft", "known_error": "On insulators with first-row d³ or high-spin d⁵ ions in our tests, it missed the measured anisotropy by up to 0.35 meV per magnetic atom. On eight of those in the DFT code, second variation missed by up to 0.13 meV, which was half of that crystal's measured value, and gave the wrong sign for one with a tiny anisotropy. r²SCAN has no unique form for spins that can tilt. On 60 random magnets with small cells, in the DFT code but with older PAW data and coarser k-meshes, the spin–orbit part in its multicollinear form, which we trust less, differed from the projected form's by a median of 21%, and had the other sign for 6. In the projected form, second variation came within 10% of self-consistent runs for 56 of the 58 of those that had both."}, "notes": ["In the calculated order, spins are opposed in all of the Mn–Mn pairs at 4.23 Å and in none at 5.74 Å. The real crystal's pattern can be another.", "The anisotropy is for 0 K, and includes the dipolar energy. We haven't tested the orbital moments against measurements.", "An element's sites are numbered as they come in the structure.", "The remaining notes are on the crystal's structure and ground state.", "Without a U, the gap in r²SCAN+rVV10 of a compound with moments on an open d shell can be several times too narrow.", "r²SCAN+rVV10 can choose the wrong magnetic order, or give one to a crystal that really has none."], "caution": "Some of these results are doubtful; see the notes after them.", "structure": {"cell": {"a": 4.226, "b": 15.056, "c": 11.248}, "sites": [["Cs", "4c", 0, 0.2614, 0.25], ["La", "4a", 0, 0, 0], ["Mn", "4c", 0, 0.5389, 0.25], ["S", "4c", 0, 0.9523, 0.25], ["S", "8f", 0, 0.3807, 0.5698]], "relaxed_in": "r²SCAN+rVV10", "starting_structure": "a calculated one from the Open Quantum Materials Database"}, "values": {"anisotropy_constant_MJ_per_m3": 0.001, "anisotropy_energy_meV_per_magnetic_atom": 0.0011, "hard_axis": "[1 −0.01 0]", "direction_is_clear_of_the_known_error": false, "orbital_moments_μB": {"spins along c": {"Mn": 0.004}, "spins along [0.17 1 0]": {"Mn": 0.008}}}, "ground_state": {"method": "r²SCAN+rVV10", "program": "dft", "energy_above_hull_meV_per_atom": 33, "magnetic_order": "antiferromagnetic"}, "notes_on_the_results": {"notes": ["Spin–orbit coupling is added to the collinear state by second variation. In r²SCAN the spin moments within atomic spheres are Mn ±4.05, S2 ±0.04 μB. Without spin–orbit coupling, and on a rough k-mesh, the gap is about 2.1 eV.", "The easiest direction comes out as c. Spins along [0.17 1 0] cost 0.0011 meV per magnetic atom more, and along [1 −0.01 0], the hardest, 0.0428. The barrier between the first two is K = 0.0010 MJ/m³, to within about 0.0001 from the k-points and their smearing. K is less than semilocal functionals usually miss by in an insulator, so which direction is easier isn't settled. The order has less symmetry than the crystal, and this is for the domain whose spins are reversed by the shortest step along [1 −1 0] and kept by that along [110].", "In meV per magnetic atom, the energy along [0.17 1 0] less that along c is made of −0.0089 from spin–orbit coupling in second variation and +0.0100 from the dipolar fields between the atoms (without a sample's shape). Half the change in each element's spin–orbit energy is Cs −0.0016, La +0.0346, Mn −0.0069, S −0.0341. That splits what two elements cause together equally between them, and would add up to the first part if second order were exact.", "Orbital moments are means over a site's atoms, projected on orthogonalised (Löwdin) atomic orbitals, in second variation, and positive where parallel to the atom's spin.", "The elements' parts nearly cancel, so second variation may be far off a self-consistent result.", "The dipolar part is summed over the spin density of the run without spin–orbit coupling. It leaves out each atom's field on itself, taking an atom to be all the points that lie nearest to it. With touching spheres as the atoms, it would be +0.0048 meV per magnetic atom, in place of +0.0100.", "In its projected form, r²SCAN sees the spin density only along the direction that is being tested, so a tilt of the spins away from that direction has no exchange field.", "The finest k-mesh has 96 points, with a smearing of 0.05 eV. The directions are compared by their free energies at that smearing. The PAW data and the cutoff, of 528 eV, are the defaults of the DFT code."]}, "run_times": {"this_property": ["r²SCAN single point (24 atoms, 12 k-points, spin-polarised): 26 s on 8 vCPUs (Intel Xeon).", "NumPy and SciPy, dipolar sum over the spin density: 13 s on 8 vCPUs (Intel Xeon).", "r²SCAN single point with force-theorem magnetic anisotropy, continued from the converged state, 2 runs (24 atoms, 12 k-points, spin-polarised): 57 s and 3.0 min (96-point k-mesh for the non-self-consistent bands) on 8 vCPUs (Intel Xeon).", "Together these used 37 vCPU-minutes."]}}